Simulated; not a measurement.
{"formula": "Mg17AgZn11", "space_group": "Cm", "property": "orbital make-up of the electronic states", "method": {"name": "r²SCAN, with Löwdin's projections of the states", "program": "our DFT code", "known_error": "In our tests on 61 crystals, our DFT code and VASP agreed within 0.05 eV on a centre and 1 point on a share nine times in ten, but another choice of orbitals often changes a share by 10 to 60% of itself, and typically moves a centre by 0.1 eV, or by 0.3 for an early metal's d and 0.7 for a metal's p."}, "notes": ["Our DFT code projects the states on free atoms' orbitals, made orthogonal by Löwdin's method, and our own script averages over energy, so counts and shares are approximate.", "A shell's centre is the mean energy of the middle 80% of its filled states, over all its element's atoms, and its marks are the means around their 10% and 90% points. Its count includes its share of the bonds, so a formally empty shell has one too.", "In our tests against measurement (in arXiv:1505.05245 and arXiv:2007.11150), r²SCAN put the d states of Zn and Cd 1.6 to 3.2 eV too high.", "Energies are from the Fermi level, and states are counted down to −12 eV, or −17 for Zn 3d. A shell may have gaps between its marks, so its centre is a mean and needn't be a level. Weight in a distant band can pull a mark far out, and the centre too.", "Densities of states are of both spins, and are converged to about 5%, except beside narrow peaks and in dips. Those at the Fermi level are averaged over about 0.1 eV, so beside a steep edge they take in its tail."], "caution": "Some of these results are doubtful; see the notes after them.", "values": {"filled_shells": {"Ag 4d": {"electrons_per_atom": 9.9, "centre_eV": -5.59, "lower_mark_eV": -6.1, "upper_mark_eV": -4.9}, "Zn 3d": {"electrons_per_atom": 10.0, "centre_eV": -7.68, "lower_mark_eV": -8.0, "upper_mark_eV": -7.3}}, "states_at_the_fermi_level_per_eV_per_atom": 0.31, "mean_states_per_eV_per_atom_in_ranges_from_the_fermi_level": {"−1.5 to 0 eV": 0.31, "−0.3 to 0 eV": 0.29, "0 to 0.3 eV": 0.35, "0 to 1.5 eV": 0.33}, "shares_at_the_fermi_level_percent": {"Zn 3d": 1, "the rest": 99}, "states_at_the_fermi_level_per_eV_per_atom_of_its_element": {"Ag 4d": 0.031, "Zn 3d": 0.006}}, "structure": {"cell": {"a": 10.198, "b": 14.44, "c": 8.838, "beta": 125.59}, "sites": [["Mg", "2a", 0, 0, 0], ["Mg", "2a", -0.0032, 0, 0.6556], ["Mg", "2a", 0.3145, 0, 0.7128], ["Mg", "2a", 0.3462, 0, 0.3465], ["Mg", "2a", 0.6001, 0, 0.2832], ["Mg", "4b", 0.0149, 0.3009, 0.3152], ["Mg", "4b", 0.0391, 0.3567, 0.9983], ["Mg", "4b", 0.1975, 0.1986, 0.6837], ["Mg", "4b", 0.3274, 0.3296, 0.9981], ["Mg", "4b", 0.3415, 0.3423, 0.3949], ["Mg", "4b", 0.4412, 0.1595, 0.6], ["Ag", "2a", 0.8105, 0, 0.1762], ["Zn", "2a", 0.6282, 0, 0.8078], ["Zn", "4b", -0.0054, 0.1823, 0.8126], ["Zn", "4b", 0.0967, 0.0938, 0.3657], ["Zn", "4b", 0.1818, 0.1822, 0.1835], ["Zn", "4b", 0.2252, 0.4073, 0.6324], ["Zn", "4b", 0.2741, 0.0895, 0.9993]], "relaxed_in": "r²SCAN", "starting_structure": "a calculated one from the Alexandria database"}, "ground_state": {"method": "r²SCAN", "program": "our DFT code", "energy_above_hull_meV_per_atom": 34, "magnetic_order": "none"}, "notes_on_the_results": {"notes": ["Within 1.5 eV of the Fermi level the density of states, per eV and atom and averaged over about 0.1 eV, is highest (0.39) at −0.95 eV. Within 1.5 eV of the Fermi level it is lowest (0.24) at −0.65 eV.", "The rest of the states lies in shells that aren't named, such as most elements' outer s, or in no orbital, as between the atoms. At the Fermi level it is so large that the named shells are a poor description. Most metals' empty p shells aren't projected on, so their neighbours' counts and shares take in part of that weight."]}, "run_times": {"this_property": ["Our DFT code, r²SCAN single point with density of states (29 atoms, 5×5×5 k-mesh, 9×9×9 k-mesh for the density of states): 8.0 min on 16 vCPUs (Intel Xeon)."]}}